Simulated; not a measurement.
{"formula": "BiNiCrO5", "space_group": "P-1", "property": "band gap and magnetic moments under pressure", "method": {"name": "r²SCAN+U (U = 2.4 eV on Ni and 1 eV on Cr), from cells of slightly less and more volume with the shape and atoms relaxed, at 0 K", "program": "dft", "known_error": "In our tests of r²SCAN on nine mostly stiff crystals without moments, the gap's dE/d ln V was on average 1.0 eV from the measured one and its dE/dP 7 meV per GPa, though a soft crystal's error per GPa can be many times that, and those tests say nothing of a magnet's slopes."}, "notes": ["The slopes leave out spin–orbit coupling, which can change them.", "The remaining notes are on the crystal's structure and ground state.", "In our tests on oxides, the gap in r²SCAN with a U missed measured ones by 0.5 eV on average, and was about as often too wide as too narrow.", "r²SCAN+U can choose the wrong magnetic order, or give one to a crystal that really has none."], "caution": "Some of these results are doubtful; see the notes after them.", "structure": {"cell": {"a": 5.22, "b": 6.76, "c": 6.804, "alpha": 111.32, "beta": 106.32, "gamma": 96.34}, "sites": [["Bi", "2i", 0.1029, 0.2636, 0.0321], ["Ni", "2i", 0.3312, 0.8593, 0.7372], ["Cr", "2i", 0.34, 0.3119, 0.6095], ["O", "2i", 0.0809, 0.2773, 0.3748], ["O", "2i", 0.2369, 0.1412, 0.7229], ["O", "2i", 0.2692, 0.9961, 0.0524], ["O", "2i", 0.3676, 0.735, 0.4283], ["O", "2i", 0.4136, 0.5835, 0.7948]], "relaxed_in": "r²SCAN+U (U = 2.4 eV on Ni and 1 eV on Cr)", "starting_structure": "a calculated one from the Open Quantum Materials Database"}, "values": {"gap_slope_with_pressure_meV_per_GPa": 9.5, "gap_slope_with_log_volume_eV": -0.64, "least_direct_gap_slope_with_log_volume_eV": -0.42, "log_moment_slope_with_log_volume": 0.13, "hydrostatic_bulk_modulus_GPa": 67.2}, "ground_state": {"method": "r²SCAN+U", "program": "dft", "energy_above_hull_meV_per_atom": 50, "band_gap_eV": 0.44, "band_gap_with_spin_orbit_eV": 0.43, "magnetic_order": "ferrimagnetic"}, "notes_on_the_results": {"notes": ["With 2% less and more volume (steps of 0.02 in ln V), and the shape and atoms relaxed, in the same magnetic order, the pressure changes by +1.40 and −1.29 GPa, which is a bulk modulus of 67.2 GPa. Each 1% of volume changes a by 0.31%, b by 0.28% and c by 0.39%, and the angles too.", "The r²SCAN+U gap changes by +13 meV when squeezed and by −12 meV when stretched, so dE/d ln V is −0.64 eV and dE/dP is 9.5 meV per GPa.", "The least direct gap changes by +9 meV when squeezed and by −8 meV when stretched, so its dE/d ln V is −0.42 eV and its dE/dP is 6.3 meV per GPa.", "The integral of the spin density's size, which is 0.39 μB per atom, changes by −0.25% when squeezed and by +0.26% when stretched, so d ln m/d ln V is 0.13. The net moment doesn't change.", "A slope of under 1 eV in the volume is within the method's error, so even its sign is unsure."]}, "run_times": {"this_property": ["r²SCAN+U relaxation in a fixed cell, 9 runs (16 atoms, 200 k-points, spin-polarised): from 65 s (4 steps) to 1.9 min (6 steps) on 16 vCPUs (AMD EPYC), summing to 13 min.", "r²SCAN+U single point with band energies, 3 runs (16 atoms, 200 k-points, bands at 81 k-points, spin-polarised): 32 to 38 s each on 16 vCPUs (AMD EPYC), summing to 1.8 min.", "Together these used 4.0 vCPU-hours."]}}